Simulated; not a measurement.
{"formula": "MgRuSi4", "space_group": "I4/mcm", "property": "relaxed structure and formation energy", "method": {"name": "r²SCAN", "program": "dft", "known_error": "On alloys and other crystals with few anions or none in our tests, it missed measured formation enthalpies by 0.05 eV per atom and volumes by 1.5% on average. Its competing phases and elements may have used any of our builds. Put on one zero, their energies agreed within 0.13 meV per atom in nine of ten, but about one magnetic run in fifty ended in another state."}, "notes": ["A learned potential took the relaxation's first steps, and DFT finished it. No distortion of lower symmetry was looked for, except any that an order of spins or orbitals brings, so the crystal may be unstable against one.", "The hull is built from a list of measured and predicted phases of these elements, in the same method. Most of those were relaxed by a learned potential and then loosely by DFT, which in a few left the potential's cell as it was.", "In our tests the cohesive energies of 22 transition metals missed by 0.4 eV per atom on average, and a compound carries its elements' errors in proportion.", "The states at the Fermi level are averaged over about 0.1 eV.", "The formation energy is relative to hcp Mg, hcp Ru and diamond Si.", "Our list of phases has no other structure of this formula, so none was compared."], "values": {"formation_energy_eV_per_atom": -0.198, "energy_above_hull_meV_per_atom": 135, "cohesive_energy_eV_per_atom": 4.64, "band_gap_eV": 0.0, "states_at_fermi_level_per_eV_per_atom": 0.13, "unenhanced_sommerfeld_coefficient_mJ_per_K2_per_mol_of_atoms": 0.31, "density_g_per_cm3": 4.24, "volume_Å3_per_atom": 15.5, "magnetic_order": "none", "dimensions_of_bonding": 3, "is_polar": false, "nearest_neighbours_Å": {"Si–Si": 2.4, "Ru–Si": 2.52, "Mg–Ru": 2.61}, "neighbours": {"Mg": "2 Ru at 2.61 Å and 8 Si at 2.79 Å", "Ru": "8 Si at 2.52 Å and 2 Mg at 2.61 Å", "Si": "4 Si (1 at 2.40, 2 at 2.67 and 1 at 2.75 Å), 2 Ru at 2.52 Å and 2 Mg at 2.79 Å"}, "lowest_mixture_of_other_formulas": [{"formula": "RuSi2", "space_group": "Cmce", "share_of_atoms": 0.5, "formation_energy_eV_per_atom": -0.566, "structure_is_from": "the Materials Project"}, {"formula": "Mg2Si", "space_group": "Fm-3m", "share_of_atoms": 0.25, "formation_energy_eV_per_atom": -0.204, "structure_is_from": "the Materials Project"}, {"formula": "Si", "share_of_atoms": 0.25}], "energy_above_that_mixture_meV_per_atom": 135}, "structure": {"cell": {"a": 5.971, "c": 10.435}, "sites": [["Mg", "4c", 0, 0, 0], ["Ru", "4a", 0, 0, 0.25], ["Si", "16l", 0.1421, 0.6421, 0.151]], "relaxed_in": "r²SCAN", "before_relaxation": {"source": "a calculated one from the Alexandria database", "space_group": "I4/mcm", "cell": {"a": 6.002, "c": 10.455}, "sites": [["Mg", "4c", 0, 0, 0], ["Ru", "4a", 0, 0, 0.25], ["Si", "16l", 0.1425, 0.6425, 0.1495]]}}, "notes_on_the_results": {"notes": ["The relaxed crystal is itself among the listed phases, one built by analogy with a form of MgRuSn₄.", "No moments survive from a start with parallel spins.", "Its electrons could fill whole bands, but these overlap the next by at least 0.70 eV."]}, "run_times": {"relaxation_and_ground_state": ["The learned potential PET-MAD, first guess at the structure, which DFT may not use (12 atoms): 15 s on 4 vCPUs (Intel Xeon).", "r²SCAN single point, 4 runs (12 atoms): from 4 s (200 k-points, light settings) to 13 s (600 k-points) on 4 vCPUs (AMD EPYC), summing to 33 s.", "r²SCAN relaxation, 2 runs (12 atoms): 6 s (200 k-points, 8 steps) and 11 s (600 k-points, 7 steps) on 16 vCPUs (AMD EPYC).", "r²SCAN single point with band energies, 2 runs (12 atoms, 245 k-points): 10 s (bands at 114 k-points) and 10 s (bands at 394 k-points) on 16 vCPUs.", "r²SCAN single point with band energies, 2 runs (12 atoms, 245 k-points, bands at 16 k-points): 7 to 9 s each on 4 vCPUs (AMD EPYC).", "Together these used 14 vCPU-minutes."]}}